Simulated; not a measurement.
{"what": "The least recoil energy that knocks O off a surface, as in sputtering and in the ion step of plasma atomic layer etching", "surface": "bare TiN(100), then modified (N replaced by 2 O: 6 in the cell, or 8.4 per nm²)", "kick": "It's given to the O atom, along the outward normal.", "series": "Other records change the material, its ending, the modifier, its coverage, the kicked atoms or the angle.", "method": "Born–Oppenheimer molecular dynamics in plane-wave PAW DFT, with r²SCAN in VASP, a cutoff of 400 eV and no dipole correction. It has a shifted 2×2 mesh, Gaussian smearing of 0.2 eV, whose free energy it follows, and the PAW files N, O and Ti_pv.", "search": "The kicked atoms are given one common velocity, and the rest start still, at 0 K. Velocity Verlet moves them on VASP's forces, with no thermostat and a time step that keeps each move under about 0.1 Å. As bonds stretch, the electrons are solved again from spin-polarised starts, and a lower state is taken. A trial near the threshold then goes back to about where that state became the lower. The energy that it still gains is added to the outward motion of the kicked atoms and their ligands. A trial ends once the leading atom has turned back, or has come clear, with whatever it carries, by 2.5 Å more than the covalent radii's sum and at least 4 Å, or by 0.8 Å less once it's over the whole slab and pulled by under 0.2 eV/Å. One that does neither in 1.6 ps or 700 steps, or that nears the slab's next image, counts as not leaving. One that is clear counts as leaving if it has energy to spare. That is its kinetic energy along the normal, less the binding that remains and the numerical drift of the total energy, of which a hot molecule, or one with atoms that weren't kicked, is charged only its rise's share. The binding comes from the slab and the fragment calculated apart, each neutral and as it stands. Kicks are tried until one that takes it off and one that doesn't lie within 6%. That assumes that a stronger kick never does less, which can fail where the atom runs into others or can take them with it. Where that seemed likely, a weaker kick was tried too.", "limits": "This is one site and one direction, and counts only the first flight. What leaves is taken to be neutral, and the electrons stay in their lowest state that was found. Their total spin is free to change, which a real flight may be too quick for, and would then cost more. There are no vibrations, which would spread the threshold, and no spin–orbit coupling, which would lower it for a heavy open-shell atom. It isn't the ion energy at which sputtering begins, since an ion passes on only part of its energy, and that has to be turned outwards.", "check_against_measurements": "Three thresholds in r²SCAN were checked against electron-beam damage. A threshold's largest part is the energy to free an atom, which was checked by 24 elements' cohesive energies, without zero-point or spin–orbit terms. In r²SCAN those are a mean of 0.36 eV (6%) off, and the differences between elements 0.51 eV (25%), of which 94% have the right sign. The three thresholds meet the marks that were set beforehand, and those differences miss theirs, of 20%. Neither check has a surface of this sort, so it's unchecked.", "slab": "Ti₃₂N₂₆O₁₂, over 71 Å². The slab was cut from the bulk crystal, with 4 atomic layers. The lowest 2 are held at the bulk's places. The modified layer is the lowest, in r²SCAN+rVV10 in our DFT code, of those that learned potentials proposed after 15,290 trial structures. A plasma leaves a layer that is less ordered, and often thicker. Its lattice is r²SCAN+rVV10's, from our DFT code. Its free atoms were relaxed in r²SCAN in VASP, to a largest force of 0.04 eV/Å.", "threshold_in_r²SCAN": {"eV": 11.1, "between_eV": [10.91, 11.51], "found": "where the spare energy vanishes, by interpolation", "the_O_leaves_just_above_it_as": "O", "ratio_to_the_frozen_removal_energy": 1.21}, "the_kicked_atoms": {"about": "In r²SCAN, before the kick. Bonds are judged by distance, up to 1.25 times the covalent radii's sum, but none is counted between a compound's cations, and only one for an H on a non-metal. Bader's charges scatter by about 0.1 e between like atoms.", "kicked_mass_Da": 16.0, "depth_of_the_O_under_the_highest_atom_Å": 0.21, "bonds_to_the_rest_Å": {"O–Ti": [1.9, 1.9, 2.19]}, "Bader_charges_e": {"the_kicked_O": -1.23, "mean_of_the_atoms_that_hold_it": {"Ti": 1.95}}}, "frozen_removal_energy": {"about": "The energy to take the kicked atoms far away with every atom frozen, theirs and the slab's, as single points on the r²SCAN structure. The slab and the free atoms are each neutral, and each the lowest that a few starting spins led to. The other methods start from r²SCAN's electronic states, and only rVV10 has long-range dispersion. Nothing relaxes, so it's more than a desorption energy.", "eV": {"r²SCAN": 9.17, "r²SCAN+rVV10": 9.25, "PBEsol": 9.6, "RPBE": 8.61}, "the_methods": "agree that it costs energy", "spread_eV": 0.99, "spread_%_of_r²SCAN's": 10.8, "moments_in_r²SCAN_μB": {"free O": 2, "the slab that is left": 0.11}}, "trials_in_r²SCAN": [{"kick_eV": 10.91, "outcome": "O comes clear, but would fall back", "after_fs": 87, "steps_calculated": 57, "highest_rise_Å": 4.19, "kinetic_energy_along_the_normal_eV": 0.3, "binding_that_remains_eV": 0.56, "spare_eV": -0.25, "gained_by_changes_of_spin_state_eV": 0.01, "drift_of_the_total_energy_%_of_the_kick": 0.0}, {"kick_eV": 11.51, "outcome": "O leaves", "after_fs": 72, "steps_calculated": 56, "highest_rise_Å": 4.37, "kinetic_energy_along_the_normal_eV": 1.03, "binding_that_remains_eV": 0.62, "spare_eV": 0.42, "drift_of_the_total_energy_%_of_the_kick": -0.1}, {"kick_eV": 13.14, "outcome": "O leaves", "after_fs": 56, "steps_calculated": 52, "highest_rise_Å": 4.53, "kinetic_energy_along_the_normal_eV": 2.95, "binding_that_remains_eV": 0.55, "spare_eV": 2.4, "gained_by_changes_of_spin_state_eV": 0.01, "drift_of_the_total_energy_%_of_the_kick": 0.0}], "the_slowest_flight_that_left": {"about": "In r²SCAN, after the kick of 11.51 eV. The rise, the kinetic energy and the pull are along the normal, for the centre of mass of the kicked atoms with any ligands that hung on them, less any that have broken away. Their moment is that within the PAW spheres, which hold only part of it.", "columns": ["fs", "rise_Å", "kinetic_energy_eV", "the_cell's_potential_energy_eV", "pull_back_eV_per_Å", "moment_μB"], "rows": [[4.63, 0.54, 10.58, 0.93, 3.24, 0.0], [9.63, 1.07, 8.31, 3.03, 4.97, 0.0], [14.37, 1.51, 6.11, 4.89, 4.96, 0.0], [21.11, 2.03, 4.07, 6.48, 2.85, 0.8], [29.07, 2.54, 2.87, 7.56, 2.0, 0.95], [38.3, 3.04, 2.0, 8.53, 1.5, 1.07], [48.95, 3.52, 1.43, 9.2, 0.89, 1.18], [63.02, 4.06, 1.1, 9.28, 0.32, 1.22]], "hardest_pull_eV_per_Å": 5.06, "at_a_rise_of_Å": 1.25, "as_O_comes_clear": {"angle_from_the_normal_deg": 32, "kinetic_energy_of_its_sideways_motion_eV": 0.4, "kinetic_energy_of_the_slab_eV": 0.88, "largest_move_of_an_atom_of_the_slab_Å": 0.32}}, "least_energy_of_a_particle_that_could_give_the_kick": {"about": "By the kinematics of one elastic head-on collision, from the r²SCAN threshold. They hold only for one direct hit from behind the atom, as by an electron that has crossed a thin foil, and aren't thresholds for a plasma's ions.", "an_ion_eV": {"He": 17.4, "Ne": 11.3, "Ar": 13.6, "Kr": 20.7, "Xe": 28.8}, "an_electron_keV": 75.6}, "tests_of_the_method": {"The frozen removal energy in r²SCAN on a shifted 4×4 mesh": {"eV": 9.19, "difference_eV": 0.02, "difference_%": 0.2}}, "structure": {"about": "In Å, with atoms counted from 0.", "cell": [[8.449, 0.0, 0.0], [0.0, 8.449, 0.0], [0.0, 0.0, 22.6]], "symbols": ["Ti", "Ti", "Ti", "Ti", "Ti", "Ti", "Ti", "Ti", "N", "N", "N", "N", "N", "N", "N", "N", "Ti", "Ti", "Ti", "Ti", "Ti", "Ti", "Ti", "Ti", "N", "N", "N", "N", "N", "N", "N", "N", "Ti", "Ti", "Ti", "Ti", "Ti", "Ti", "Ti", "Ti", "N", "N", "N", "N", "N", "N", "N", "Ti", "Ti", "Ti", "Ti", "Ti", "Ti", "Ti", "Ti", "N", "O", "N", "O", "O", "O", "N", "O", "O", "O", "O", "O", "O", "O", "O"], "positions": [[2.112, 4.224, 2.0], [4.224, 6.336, 2.0], [2.112, 0.0, 2.0], [4.224, 2.112, 2.0], [6.336, 4.224, 2.0], [0.0, 6.336, 2.0], [6.336, 0.0, 2.0], [0.0, 2.112, 2.0], [4.224, 4.224, 2.0], [6.336, 6.336, 2.0], [4.224, 0.0, 2.0], [6.336, 2.112, 2.0], [0.0, 4.224, 2.0], [2.112, 6.336, 2.0], [0.0, 0.0, 2.0], [2.112, 2.112, 2.0], [4.224, 4.224, 4.112], [6.336, 6.336, 4.112], [4.224, 0.0, 4.112], [6.336, 2.112, 4.112], [0.0, 4.224, 4.112], [2.112, 6.336, 4.112], [0.0, 0.0, 4.112], [2.112, 2.112, 4.112], [6.336, 4.224, 4.112], [0.0, 6.336, 4.112], [6.336, 0.0, 4.112], [0.0, 2.112, 4.112], [2.112, 4.224, 4.112], [4.224, 6.336, 4.112], [2.112, 0.0, 4.112], [4.224, 2.112, 4.112], [6.325, 4.227, 6.344], [0.002, 6.232, 6.228], [6.232, 0.002, 6.228], [0.046, 2.217, 6.233], [2.122, 4.183, 6.276], [4.227, 6.325, 6.344], [2.217, 0.046, 6.233], [4.183, 2.122, 6.276], [2.11, 6.336, 6.251], [0.012, 0.012, 6.237], [2.114, 2.114, 6.222], [4.218, 4.218, 6.202], [6.346, 6.346, 6.258], [4.228, 0.005, 6.192], [6.336, 2.11, 6.251], [-1.736, 4.207, 10.214], [2.25, 6.357, 8.332], [0.037, 0.037, 8.14], [1.742, 4.174, 10.08], [4.206, 6.713, 10.214], [6.268, 6.268, 8.354], [4.174, 1.742, 10.08], [6.357, 2.25, 8.332], [4.247, 6.458, 8.338], [2.862, 2.862, 10.693], [0.005, 4.228, 6.192], [4.346, 1.946, 8.274], [-0.174, 1.929, 8.287], [6.505, 8.399, 8.281], [-1.99, 4.247, 8.338], [-0.05, 6.505, 8.281], [1.929, 8.275, 8.287], [-2.543, 5.906, 10.483], [0.027, 4.123, 10.694], [2.498, 5.861, 10.397], [4.122, 0.027, 10.694], [1.946, 4.346, 8.274], [5.861, 2.498, 10.397]], "held_atoms": [0, 1, 2, 3, 4, 5, 6, 7, 8, 9, 10, 11, 12, 13, 14, 15, 16, 17, 18, 19, 20, 21, 22, 23, 24, 25, 26, 27, 28, 29, 30, 31], "kicked_atoms": [64], "direction_of_the_kick": [0, 0, 1], "moves_of_over_0.2_Å_by_the_end_of_the_trial_at_11.51_eV": {"Ti 47": [-0.17, 0.1, 0.25], "Ti 48": [0.18, 0.04, 0.11], "Ti 51": [0.1, -0.17, 0.25], "Ti 54": [0.04, 0.18, 0.11], "N 55": [0.12, -0.03, 0.17], "N 61": [-0.03, 0.12, 0.17], "O 64": [-0.9, -0.9, 4.37], "O 65": [-0.08, 0.22, -0.02], "O 67": [0.22, -0.08, -0.02]}}, "run_times": ["r²SCAN relaxation in VASP (70 atoms): 1,558 s on 32 vCPUs (Intel Xeon).", "single point in VASP (r²SCAN), 7 runs (69 to 70 atoms): 156 to 933 s each on 32 vCPUs (AMD EPYC, Intel Xeon).", "single points of a free atom or molecule in VASP, in several spin states (r²SCAN) (1 atoms): 37 s on 16 vCPUs (AMD EPYC).", "a leg of a r²SCAN trajectory in VASP, 9 runs (70 atoms): 2,388 to 8,262 s each on 32 vCPUs (AMD EPYC, Intel Xeon).", "single points in VASP (r²SCAN, r²SCAN+rVV10, PBEsol, RPBE), 2 runs (69 to 70 atoms): 356 to 621 s each on 32 vCPUs (AMD EPYC).", "single points of a free atom or molecule in VASP, in several spin states (r²SCAN, r²SCAN+rVV10, PBEsol, RPBE) (1 atoms): 45 s on 16 vCPUs (AMD EPYC).", "r²SCAN single point in VASP, with Bader's charges by critic2 (70 atoms): 237 s on 32 vCPUs (AMD EPYC)."]}